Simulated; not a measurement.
{"formula": "BiMnPaO6", "space_group": "P312", "property": "band gap", "method": {"name": "HSE06, without phonons or spin–orbit coupling, but for the values that name the coupling", "program": "dft", "known_error": "In our tests on 44 magnetic insulators of 3d metals, HSE06 missed the measured gap, mostly an edge of absorption, by 0.7 eV on average, and was usually too wide."}, "notes": ["Whether the gap is direct is judged in the zone of the magnetic cell, which is twice as large as the crystal's primitive cell and folds its bands.", "That is with the moments along c, and is only an estimate, since a magnet's band edges may be other states in the two methods.", "The remaining notes are on the crystal's structure and ground state.", "Few compounds of Pa have been made, so a missing competing phase is likelier than usual.", "r²SCAN+U can choose the wrong magnetic order, or give one to a crystal that really has none."], "values": {"band_gap_eV": 1.7, "gap_type": "indirect", "least_direct_gap_eV": 1.78, "band_gap_with_spin_orbit_eV": 1.65, "sizes_of_the_largest_moments_within_atomic_spheres_μB": {"Mn": 2.64}}, "structure": {"cell": {"a": 5.382, "c": 4.759}, "sites": [["Bi", "1a", 0, 0, 0], ["Mn", "1c", "1/3", "2/3", 0], ["Pa", "1f", "2/3", "1/3", 0.5], ["O", "6l", 0.0258, 0.3891, 0.2346]], "relaxed_in": "r²SCAN+U (U = 1.7 eV on Mn)", "starting_structure": "a calculated one from the Alexandria database"}, "ground_state": {"method": "r²SCAN+U", "program": "dft", "energy_above_hull_meV_per_atom": 195, "band_gap_eV": 0.89, "band_gap_with_spin_orbit_eV": 0.84, "magnetic_order": "antiferromagnetic"}, "notes_on_the_results": {"notes": ["The gap with spin–orbit coupling is HSE06's, less the 0.05 eV that the coupling takes from the gap in r²SCAN+U on this structure.", "The coupling changes the ground state's gap by at most a third, and on average narrows its direct gaps by under a third of the least one, so the bands are taken not to be inverted by it."]}, "run_times": {"this_property": ["HSE06 single point with band energies (18 atoms, 36 k-points, bands at 6 k-points, spin-polarised): 8.5 min on 16 vCPUs (Intel Xeon)."]}}